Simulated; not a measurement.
{"formula": "Ca3Ag3Au", "space_group": "R-3", "property": "orbital make-up of the electronic states", "method": {"name": "r²SCAN, with Löwdin's projections of the states", "program": "our DFT code", "known_error": "In our tests on 61 crystals, our DFT code and VASP agreed within 0.05 eV on a centre and 1 point on a share nine times in ten, but another choice of orbitals often changes a share by 10 to 60% of itself, and typically moves a centre by 0.1 eV, or by 0.3 for an early metal's d and 0.7 for a metal's p."}, "notes": ["Our DFT code projects the states on free atoms' orbitals, made orthogonal by Löwdin's method, and our own script averages over energy, so counts and shares are approximate.", "A shell's centre is the mean energy of the middle 80% of its filled states, over all its element's atoms, and its marks are the means around their 10% and 90% points. Its count includes its share of the bonds, so a formally empty shell has one too.", "Energies are from the Fermi level, and states are counted down to −12 eV. A shell may have gaps between its marks, so its centre is a mean and needn't be a level. Weight in a distant band can pull a mark far out, and the centre too.", "Densities of states are of both spins, and are converged to about 5%, except beside narrow peaks and in dips. Those at the Fermi level are averaged over about 0.1 eV, so beside a steep edge they take in its tail.", "The empty d shell of Ca is projected on for the shares, and not for the counts.", "The d shell of Ca is wide enough to take in part of the neighbours' states, so its weight at the Fermi level can be too high.", "These states are calculated without spin–orbit coupling, which would split Au 5d."], "caution": "Some of these results are doubtful; see the notes after them.", "structure": {"cell": {"a": 13.967, "c": 6.036}, "sites": [["Ca", "18f", 0.0464, 0.2042, 0.2408], ["Ag", "18f", 0.0474, 0.4387, 0.3944], ["Au", "3a", 0, 0, 0], ["Au", "3b", 0, 0, 0.5]], "relaxed_in": "r²SCAN", "starting_structure": "a calculated one, made by putting other elements into a structure from the Materials Project or the Crystallography Open Database and relaxing it with the learned potential PET-OMat"}, "values": {"filled_shells": {"Ag 4d": {"electrons_per_atom": 9.9, "centre_eV": -5.02, "lower_mark_eV": -5.6, "upper_mark_eV": -4.3}, "Au 5d": {"electrons_per_atom": 9.8, "centre_eV": -4.84, "lower_mark_eV": -5.5, "upper_mark_eV": -4.1}}, "states_at_the_fermi_level_per_eV_per_atom": 0.39, "mean_states_per_eV_per_atom_in_ranges_from_the_fermi_level": {"−1.5 to 0 eV": 0.32, "−0.3 to 0 eV": 0.37, "0 to 0.3 eV": 0.45, "0 to 1.5 eV": 0.59}, "shares_at_the_fermi_level_percent": {"Ca 3d": 40, "Ag 4d": 2, "Au 5d": 1, "the rest": 56}, "states_at_the_fermi_level_per_eV_per_atom_of_its_element": {"Ca 3d": 0.36, "Ag 4d": 0.022, "Au 5d": 0.039}}, "ground_state": {"method": "r²SCAN", "program": "our DFT code", "energy_above_hull_meV_per_atom": 42, "magnetic_order": "none"}, "notes_on_the_results": {"notes": ["Within 1.5 eV of the Fermi level the density of states, per eV and atom and averaged over about 0.1 eV, is highest (0.85) at the upper end of that range. Within 1.5 eV of the Fermi level it is lowest (0.21) at −1.35 eV.", "The rest of the states lies in shells that aren't named, such as most elements' outer s, or in no orbital, as between the atoms. At the Fermi level it is so large that the named shells are a poor description. Most metals' empty p shells aren't projected on, so their neighbours' counts and shares take in part of that weight."]}, "run_times": {"this_property": ["Our DFT code, r²SCAN single point with density of states, 2 runs (14 atoms, 7×7×7 k-mesh, 12×12×12 k-mesh for the density of states): 62 to 73 s each on 16 vCPUs (AMD EPYC).", "Of these, the runs added for the analysis of the shells (methods run: r²SCAN) used 17 vCPU-minutes.", "Of these, the runs added for the analysis of the Fermi level (methods run: r²SCAN) used 19 vCPU-minutes.", "A calculation may also rest on runs that weren't added for it."]}}